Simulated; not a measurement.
{"material": "amorphous Si₅₉H₃₆O₅ at 1.807 g/cm³", "family": "covalent amorphous films", "design": {"base": "Si", "second": "O", "second_percent": 5, "third": "H", "third_percent": 36, "fourth": null, "fourth_percent": 0, "packing": 84}, "nominal_atomic_percent": {"H": 36.0, "O": 5.0, "Si": 59.0}, "method": "One cell of this glass, which learned potentials quenched from the melt and DFT then relaxed. One cell's values scatter about the glass's. Springs hindered gas molecules from forming while it was hot, and O from bonding to C or H. The density is an input. So fast a quench leaves far more dangling bonds than a real film has, and the composition may really crystallise or unmix. VASP then calculated the cells in r²SCAN+rVV10 at one k-point, without spin. A cell counts as relaxed if no force is over 0.15 eV/Å. A learned potential proposes how the ions follow a strain or a field, and directions in which it slides are pinned. That can leave one cell's modulus a fifth too high. The moduli are Voigt's averages, an upper bound. Neighbours are counted within 0.4 Å of the sum of their covalent radii but not across four-membered rings, and their means are over the atoms other than hydrogen. The mean bond length averages each kind of bond's median, and leaves out bonds to hydrogen. The formation energy is from the elements' crystals and molecules, whose runs had their own cutoff and k-meshes, with no correction. The electrons' responses are plain r²SCAN's. The spectrum is of independent electrons on a finer mesh, with the empty bands raised by HSE06's shift. The index is at 633 nm, from ε∞ in a finite field, with that spectrum's dispersion. A defect's absorption can pull a cell's index below √ε∞.", "check_against_measurements": {"summary": "Against measurements on deposited films, at their measured densities, this method's mean error, and its root-mean-square error in a change, were: Young's modulus 15% high and 31% (9 cases, and 4 with no value); index 31% high and 76% (10 cases, and 7 with no value); dielectric constant κ 4% low and 23% (13 cases, and 1 with no value). Over amorphous materials of all sorts, they were 1% high and 2% for 50 bond lengths, and 1% high and 13% for 53 coordination numbers. The index did no better than predicting no change. No formation energy or thermal conductivity was compared.", "properties": {"Young's modulus": {"bar": "missed, with an error in a change of 31%, against a bar of 22% and 143% for predicting no change", "least_change_taken_as_resolved": "37%"}, "dielectric constant κ": {"bar": "missed, with an error in a change of 23%, against a bar of 15% and 40% for predicting no change", "least_change_taken_as_resolved": "27%"}, "mean bond length": {"bar": "missed, with an error in a change of 2.7% among films, against a bar of 2% and 22% for predicting no change", "least_change_taken_as_resolved": "4%"}, "mean coordination number": {"bar": "missed, with an error in a change of 13% (15% among films), against a bar of 10% and 69% for predicting no change", "least_change_taken_as_resolved": "17%"}}, "failed": {"refractive index": "an error in a change of 76%, against a bar of 3.5% and 18% for predicting no change"}}, "caution": "Some of these results are doubtful; see the notes after them.", "atoms_in_the_cell": {"H": 48, "O": 7, "Si": 79}, "density_g_per_cm3": 1.807, "youngs_modulus_gpa": 47.21, "mean_coordination": 3.849, "mean_bond_length_angstrom": 2.282, "formation_energy_ev_per_atom": -0.057, "pressure_gpa": 0.479, "static_dielectric_constant": 9.227, "refractive_index": 2.823, "bulk_modulus_gpa": 32.457, "shear_modulus_gpa": 18.77, "electronic_dielectric_constant": 7.403, "hse06_gap_between_levels_at_gamma_ev": 0.731, "failures": [], "structure_from_the_learned_potential": {"cubic_cell_side_angstrom": 12.979, "positions_angstrom": {"H": [[3.525, 1.755, 2.008], [0.847, 10.409, 5.681], [0.479, 7.386, 11.253], [0.704, 4.989, 2.137], [4.751, 5.749, 9.638], [1.591, 12.284, 1.382], [2.136, 0.045, 8.901], [2.761, 8.0, 12.502], [7.452, 3.072, 0.977], [3.271, 12.778, 10.841], [2.794, 5.656, 11.482], [6.526, 10.156, 9.61], [2.916, 9.912, 0.97], [5.26, 8.317, 0.116], [2.493, 3.622, 2.927], [5.28, 5.681, 12.308], [4.386, 6.826, 1.066], [5.308, 2.939, 11.949], [9.216, 4.097, 6.643], [12.93, 0.171, 10.465], [0.104, 6.471, 8.085], [1.358, 4.247, 12.718], [2.837, 9.978, 3.638], [12.53, 6.551, 5.839], [12.809, 8.714, 7.258], [12.629, 12.622, 6.767], [12.351, 2.727, 0.252], [2.598, 6.081, 2.365], [6.442, 0.87, 11.353], [10.108, 5.039, 2.545], [11.846, 2.012, 9.866], [5.941, 7.67, 2.435], [4.679, 10.96, 4.784], [4.271, 8.74, 7.326], [2.47, 10.683, 10.045], [12.293, 5.537, 0.038], [4.03, 10.736, 7.705], [9.238, 0.449, 8.784], [2.197, 5.334, 8.638], [1.844, 0.078, 5.395], [4.281, 11.456, 1.42], [11.736, 11.115, 8.832], [1.971, 7.991, 8.046], [11.744, 5.0, 10.977], [9.338, 1.578, 0.912], [5.082, 8.808, 10.776], [1.782, 7.425, 3.642], [6.869, 8.362, 8.681]], "O": [[0.17, 2.343, 7.752], [11.463, 4.158, 8.594], [7.482, 2.713, 9.245], [10.543, 6.483, 9.336], [8.485, 2.255, 11.725], [6.991, 4.324, 11.199], [9.452, 4.204, 10.264]], "Si": [[7.876, 12.414, 2.746], [12.936, 9.932, 4.587], [1.022, 3.681, 2.758], [2.862, 4.355, 7.738], [0.051, 12.233, 11.63], [5.022, 12.268, 0.405], [11.518, 1.871, 4.672], [4.505, 5.717, 6.547], [1.394, 0.287, 0.271], [9.599, 0.926, 2.23], [1.276, 2.982, 6.657], [3.693, 5.597, 1.504], [0.103, 8.606, 1.03], [6.115, 3.256, 8.416], [10.973, 11.289, 12.314], [4.13, 9.511, 4.231], [0.511, 8.115, 3.266], [10.907, 9.299, 11.072], [10.235, 11.535, 4.732], [0.507, 7.878, 8.268], [0.002, 3.64, 4.861], [11.668, 6.727, 0.675], [6.856, 11.102, 8.516], [10.427, 10.431, 9.074], [3.906, 2.736, 11.525], [9.94, 1.292, 7.49], [11.877, 0.765, 2.657], [1.392, 10.378, 11.031], [11.396, 10.234, 1.348], [9.788, 7.816, 12.561], [8.703, 12.023, 11.856], [11.707, 5.545, 5.11], [7.832, 12.163, 5.133], [9.327, 2.467, 3.997], [7.758, 7.311, 11.474], [8.762, 12.007, 9.514], [6.406, 0.778, 1.48], [4.863, 11.975, 7.711], [5.766, 5.573, 8.551], [5.25, 4.359, 2.749], [10.818, 4.972, 9.848], [8.233, 1.489, 5.833], [6.792, 8.326, 5.316], [8.071, 6.293, 4.741], [11.723, 2.55, 8.493], [10.74, 9.355, 5.221], [7.567, 1.01, 12.338], [2.615, 1.186, 6.039], [7.195, 4.451, 1.47], [7.504, 10.319, 1.794], [5.481, 12.316, 5.479], [4.832, 2.069, 2.662], [8.794, 4.644, 3.143], [9.728, 7.909, 3.643], [7.454, 7.07, 9.124], [3.439, 0.508, 12.139], [3.97, 2.714, 9.135], [0.228, 2.042, 1.262], [6.266, 2.734, 6.11], [9.514, 6.928, 8.079], [2.792, 4.578, 12.506], [6.75, 5.465, 12.366], [3.307, 0.659, 8.218], [9.404, 9.019, 1.603], [4.536, 8.034, 6.045], [6.761, 10.857, 12.634], [6.01, 4.815, 4.973], [9.797, 9.114, 7.29], [8.12, 3.355, 10.601], [6.111, 8.973, 3.142], [4.658, 1.424, 4.918], [2.071, 9.241, 12.93], [7.773, 10.083, 6.573], [9.636, 5.483, 6.267], [0.059, 8.561, 10.431], [11.313, 0.024, 6.176], [11.971, 11.522, 3.16], [6.028, 8.806, 11.922], [11.618, 6.7, 3.072]]}}, "structure_relaxed_by_dft": {"cubic_cell_side_angstrom": 12.979, "positions_angstrom": {"H": [[3.498, 1.778, 1.97], [1.012, 10.314, 5.67], [0.441, 7.408, 11.256], [0.691, 4.988, 2.191], [4.746, 5.729, 9.65], [1.605, 12.24, 1.369], [2.131, 0.041, 8.927], [2.733, 7.983, 12.449], [7.381, 3.046, 0.974], [3.239, 12.778, 10.837], [2.806, 5.643, 11.492], [6.636, 10.21, 9.555], [2.921, 9.899, 0.924], [5.212, 8.381, 0.068], [2.524, 3.665, 3.046], [5.263, 5.639, 12.321], [4.398, 6.831, 1.019], [5.338, 2.904, 12.003], [9.229, 4.097, 6.628], [12.931, 0.197, 10.469], [0.088, 6.451, 8.088], [1.369, 4.208, 12.737], [2.722, 9.72, 3.463], [12.513, 6.62, 5.805], [12.74, 8.695, 7.241], [12.741, 12.758, 6.846], [12.367, 2.732, 0.361], [2.597, 6.112, 2.341], [6.424, 0.856, 11.34], [10.132, 4.876, 2.379], [11.772, 1.966, 9.886], [5.989, 7.691, 2.419], [4.407, 10.836, 4.796], [4.176, 8.76, 7.289], [2.411, 10.702, 10.013], [12.264, 5.553, 0.028], [4.044, 10.745, 7.674], [9.282, 0.487, 8.832], [2.2, 5.317, 8.693], [1.811, 0.085, 5.398], [4.338, 11.414, 1.365], [11.741, 11.079, 8.874], [1.924, 8.009, 8.036], [11.744, 5.016, 11.01], [9.462, 1.561, 0.891], [5.122, 8.803, 10.688], [1.748, 7.32, 3.621], [6.855, 8.358, 8.715]], "O": [[0.206, 2.365, 7.834], [11.472, 4.158, 8.626], [7.497, 2.72, 9.222], [10.551, 6.497, 9.348], [8.469, 2.263, 11.707], [6.975, 4.323, 11.176], [9.45, 4.229, 10.274]], "Si": [[7.884, 12.46, 2.725], [0.043, 9.876, 4.624], [1.053, 3.695, 2.83], [2.868, 4.369, 7.756], [0.041, 12.26, 11.641], [5.049, 12.276, 0.37], [11.491, 1.903, 4.737], [4.504, 5.713, 6.543], [1.4, 0.283, 0.295], [9.661, 0.917, 2.224], [1.273, 2.989, 6.697], [3.705, 5.612, 1.502], [0.097, 8.615, 1.039], [6.135, 3.25, 8.392], [10.968, 11.32, 12.346], [4.019, 9.437, 4.152], [0.506, 8.059, 3.264], [10.868, 9.326, 11.105], [10.306, 11.591, 4.79], [0.458, 7.874, 8.26], [12.965, 3.67, 4.915], [11.655, 6.737, 0.686], [6.883, 11.159, 8.431], [10.404, 10.423, 9.075], [3.937, 2.738, 11.542], [9.975, 1.333, 7.407], [11.935, 0.748, 2.747], [1.354, 10.391, 11.017], [11.4, 10.272, 1.393], [9.769, 7.84, 12.614], [8.716, 12.057, 11.843], [11.684, 5.578, 5.124], [7.948, 12.113, 5.058], [9.304, 2.467, 3.98], [7.756, 7.298, 11.51], [8.773, 12.062, 9.48], [6.4, 0.816, 1.469], [4.856, 12.002, 7.657], [5.76, 5.569, 8.556], [5.242, 4.367, 2.766], [10.828, 4.988, 9.872], [8.19, 1.435, 5.779], [6.755, 8.344, 5.323], [8.101, 6.361, 4.722], [11.722, 2.547, 8.521], [10.804, 9.4, 5.267], [7.548, 1.029, 12.328], [2.591, 1.185, 6.046], [7.194, 4.439, 1.483], [7.496, 10.359, 1.781], [5.503, 12.258, 5.408], [4.795, 2.072, 2.661], [8.838, 4.67, 3.119], [9.742, 7.95, 3.705], [7.448, 7.067, 9.153], [3.434, 0.508, 12.131], [3.995, 2.705, 9.14], [0.272, 2.041, 1.346], [6.243, 2.718, 6.082], [9.507, 6.918, 8.099], [2.801, 4.567, 12.527], [6.733, 5.437, 12.37], [3.293, 0.654, 8.224], [9.41, 9.056, 1.664], [4.496, 8.033, 6.03], [6.785, 10.86, 12.585], [6.03, 4.822, 4.976], [9.789, 9.088, 7.294], [8.122, 3.371, 10.584], [6.091, 9.003, 3.135], [4.624, 1.385, 4.916], [2.056, 9.23, 12.897], [7.8, 10.108, 6.521], [9.621, 5.498, 6.265], [0.007, 8.577, 10.429], [11.403, 0.017, 6.24], [12.053, 11.501, 3.231], [6.022, 8.815, 11.876], [11.595, 6.703, 3.074]]}}, "notes_on_the_results": {"known_limit": "A later test found that the cells of amorphous Si₅₉H₃₆O₅ at 1.807 g/cm³ (a packing of 84) have partly unmixed. On average, Si is 80% of the atoms in a cell's richer half and 40% in the other, where a random mix would give about 66% and 52%. The means over the cells may therefore depend on their size, and needn't be a uniform film's. "}, "run_times": ["melt and quenches on learned NEPs in LAMMPS, and an anneal on PET-MAD-S 1.6, 6 runs (132 to 134 atoms): 3,430 to 7,039 s each on 4 vCPUs (AMD EPYC, Intel Xeon).", "r²SCAN+rVV10 relaxation in VASP, 6 runs (132 to 134 atoms): 810 to 1,391 s each on 16 vCPUs (AMD EPYC, Intel Xeon).", "r²SCAN response to a field in VASP, 4 runs (132 to 134 atoms): 1,088 to 2,388 s each on 16 vCPUs (AMD EPYC, Intel Xeon).", "r²SCAN+rVV10 force constants in VASP, 4 runs (132 to 134 atoms): 1,002 to 1,865 s each on 16 vCPUs (AMD EPYC, Intel Xeon).", "r²SCAN+rVV10 elastic constants in VASP, 6 runs (132 to 134 atoms): 1,760 to 3,104 s each on 16 vCPUs (AMD EPYC, Intel Xeon).", "HSE06 levels in VASP, 4 runs (132 to 134 atoms): 326 to 645 s each on 16 vCPUs (AMD EPYC, Intel Xeon).", "r²SCAN optical spectrum in VASP, 4 runs (132 to 134 atoms): 923 to 1,863 s each on 16 vCPUs (AMD EPYC).", "r²SCAN response to a field in VASP (again, by damped steps, as the Born charges had missed their sum rule) (132 atoms): 5,858 s on 16 vCPUs (AMD EPYC)."]}